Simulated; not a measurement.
{"formula": "YSi3N5", "space_group": "P2_12_12_1", "property": "Pockels effect", "method": {"name": "r²SCAN perturbation theory for χ⁽²⁾, the Raman tensors, the Born charges and the vibrations at Γ, in a clamped cell at 0 K and at low optical frequency", "program": "The DFT code for χ⁽²⁾, the Raman tensors and the refractive indices for the vibrations, the Born charges and the clamped permittivity for the crystal's structure, with our own scripts for combining those by Veithen, Gonze and Ghosez's formula", "known_error": "In our tests on ten bulk crystals with gaps over 1.5 eV in r²SCAN, a main entry was typically 16% from the measured one and 0.6 to 1.3 times it, but three or four times off against films of AlN and GaN, and other entries were rougher."}, "notes": ["r is in Voigt's notation, with x, y and z along a, b and c. Symmetry gives the entries that aren't listed, and all change sign in the inverted crystal.", "Each largest value is over all polarisations of the light and directions of the field. The field's sense, which isn't given, is the one that makes r positive, and its parts' signs follow that.", "A field E changes the refractive index n by −n³rE/2.", "The remaining notes are on the crystal's structure and ground state.", "The gap in r²SCAN is typically 20 to 30% too narrow, by our tests."], "values": {"largest_r_pm_per_V": 0.3, "largest_n3r_pm_per_V": 3.19, "largest_n3r_over_the_permittivity_along_the_field_pm_per_V": 0.26, "of_the_largest_r": {"light_polarised": "at θ = 90° from z and φ = 45° from x", "field": "along c", "electrons_part_pm_per_V": -0.21, "ions_part_pm_per_V": 0.5, "clamped_permittivity_along_the_field": 12.4, "vibrations_that_give_most": [{"frequency_cm-1": 125, "part_pm_per_V": 0.18, "kinetic_energy": "54% on Y, 34% on N and 12% on Si"}, {"frequency_cm-1": 138, "part_pm_per_V": 0.11, "kinetic_energy": "82% on Y"}]}, "r_pm_per_V": {"r63": -0.3, "r52": 0.16, "r41": 0.1}, "electrons_parts_pm_per_V": {"r63": 0.21, "r52": 0.21, "r41": 0.21}, "ions_parts_pm_per_V": {"r63": -0.5, "r52": -0.05, "r41": -0.11}, "refractive_indices_for_light_polarised": {"along a": 2.2, "along b": 2.2, "along c": 2.192}}, "structure": {"cell": {"a": 4.715, "b": 7.74, "c": 11.158}, "sites": [["Y", "4a", 0.0034, 0.0536, 0.3201], ["Si", "4a", 0.0039, 0.7914, 0.5824], ["Si", "4a", 0.0318, 0.6626, 0.8354], ["Si", "4a", 0.0412, 0.9634, 0.0399], ["N", "4a", 0.0782, 0.8431, 0.9163], ["N", "4a", 0.1812, 0.8819, 0.1693], ["N", "4a", 0.183, 0.7045, 0.6994], ["N", "4a", 0.2048, 0.4782, 0.9002], ["N", "4a", 0.2275, 0.1452, 0.9839]], "relaxed_in": "r²SCAN", "starting_structure": "a guess, made by putting other elements into another crystal's structure, and relaxing or resizing it with learned potentials"}, "ground_state": {"method": "r²SCAN", "program": "dft", "energy_above_hull_meV_per_atom": 31, "magnetic_order": "none"}, "notes_on_the_results": {"notes": ["The electrons' response keeps r²SCAN's own gap, which is about 4.3 eV on its k-mesh, though a mesh can miss the band edges. The cell is clamped, as above its acoustic resonances, so the part that a piezoelectric strain adds is left out.", "The product n³r is largest for about the same light and field as r.", "The ratio of n³r to the clamped permittivity along the field is largest for about the same light and field as r.", "The structure was relaxed with older ones. The vibrations and the Born charges have the older ones too."]}, "run_times": {"this_property": ["r²SCAN DFPT Γ-point phonons, permittivity and Born charges with their ground state (36 atoms, 30 k-points, further k-points of its own for the field's response): 2.4 min on 16 vCPUs (AMD EPYC).", "r²SCAN DFPT Raman tensors and χ⁽²⁾ with their ground state (36 atoms, 16 k-points, further k-points of its own for the field's response): 6.6 min on 16 vCPUs (Intel Xeon).", "Together these used 2.4 vCPU-hours."]}}